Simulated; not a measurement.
{"formula": "NbWIr2", "space_group": "P4/mmm", "property": "relaxed structure and formation energy", "method": {"name": "r²SCAN", "program": "dft", "known_error": "On alloys and other crystals with few anions or none in our tests, it missed measured formation enthalpies by 0.05 eV per atom and volumes by 1.5% on average. Its competing phases and elements may have used any of our builds. Put on one zero, their energies agreed within 0.13 meV per atom in nine of ten, but about one magnetic run in fifty ended in another state."}, "notes": ["A learned potential took the relaxation's first steps, and DFT finished it. No distortion of lower symmetry was looked for, except any that an order of spins or orbitals brings, so the crystal may be unstable against one.", "The values with spin–orbit coupling rest on a further run, with no atom moved. All the others leave it out.", "The hull is built from a list of measured and predicted phases of these elements, in the same method. Most of those were relaxed by a learned potential and then loosely by DFT, which in a few left the potential's cell as it was.", "In our tests the cohesive energies of 22 transition metals missed by 0.4 eV per atom on average, and a compound carries its elements' errors in proportion.", "The states at the Fermi level are averaged over about 0.1 eV.", "The formation energy is relative to bcc Nb, bcc W and fcc Ir.", "Our list of phases has no other structure of this formula, so none was compared."], "structure": {"cell": {"a": 3.968, "c": 3.896}, "sites": [["Nb", "1a", 0, 0, 0], ["W", "1c", 0.5, 0.5, 0], ["Ir", "2e", 0, 0.5, 0.5]], "relaxed_in": "r²SCAN", "before_relaxation": {"source": "a calculated one from the Alexandria database", "space_group": "P4/mmm", "cell": {"a": 3.989, "c": 3.932}, "sites": [["Nb", "1a", 0, 0, 0], ["W", "1c", 0.5, 0.5, 0], ["Ir", "2e", 0, 0.5, 0.5]]}}, "values": {"formation_energy_eV_per_atom": -0.435, "energy_above_hull_meV_per_atom": 56, "cohesive_energy_eV_per_atom": 7.6, "band_gap_eV": 0.0, "states_at_fermi_level_per_eV_per_atom": 0.65, "unenhanced_sommerfeld_coefficient_mJ_per_K2_per_mol_of_atoms": 1.52, "density_g_per_cm3": 17.9, "volume_Å3_per_atom": 15.34, "magnetic_order": "none", "formation_energy_with_spin_orbit_eV_per_atom": -0.429, "band_gap_with_spin_orbit_eV": 0.0, "states_at_fermi_level_with_spin_orbit_per_eV_per_atom": 0.66, "dimensions_of_bonding": 3, "is_polar": false, "nearest_neighbours_Å": {"Nb–Ir": 2.78, "W–Ir": 2.78}, "neighbours": {"Nb": "8 Ir at 2.78 Å and 4 W at 2.81 Å [cuboctahedron]", "W": "8 Ir at 2.78 Å and 4 Nb at 2.81 Å [cuboctahedron]", "Ir": "4 Nb at 2.78 Å, 4 W at 2.78 Å and 4 Ir at 2.81 Å [cuboctahedron]"}, "shortest_distances_of_other_pairs_Å": {"Nb–Nb": 3.9, "W–W": 3.9}, "lowest_mixture_of_other_formulas": [{"formula": "NbIr3", "space_group": "P6_3/mmc", "share_of_atoms": 0.5, "formation_energy_eV_per_atom": -0.687, "structure_is_by_analogy": true}, {"formula": "NbIr", "space_group": "Cmcm", "share_of_atoms": 0.25, "formation_energy_eV_per_atom": -0.59}, {"formula": "W", "share_of_atoms": 0.25}], "energy_above_that_mixture_meV_per_atom": 56}, "notes_on_the_results": {"notes": ["The NbIr₃ in the mixture lies 9 meV per atom below a measured form, which is in space group Pm-3m (COD 1538111).", "No lower state came from starting with parallel or opposed spins."]}, "run_times": {"relaxation_and_ground_state": ["The learned potential PET-MAD, first guess at the structure, which DFT may not use (4 atoms): 10 s on 4 vCPUs (AMD EPYC).", "r²SCAN single point, 12 runs: from 4 s (4 atoms, 588 k-points, light settings) to 14 s (8 atoms, 320 k-points, spin-polarised, light settings) on 4 vCPUs (AMD EPYC), summing to 87 s.", "r²SCAN relaxation (4 atoms, 588 k-points, 5 steps): 10 s on 4 vCPUs (AMD EPYC).", "r²SCAN relaxation (4 atoms, 3,528 k-points, 5 steps): 8 s on 16 vCPUs (AMD EPYC).", "r²SCAN single point with band energies (4 atoms, 686 k-points, bands at 307 k-points): 11 s on 4 vCPUs (AMD EPYC).", "r²SCAN single point with density of states (4 atoms, 2,304 k-points): 14 s on 4 vCPUs (AMD EPYC).", "r²SCAN+SOC single point with density of states (4 atoms, 2,304 k-points): 11 s on 16 vCPUs (AMD EPYC).", "Together these used 14 vCPU-minutes."]}}